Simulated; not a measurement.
{"formula": "Na4PrPu3S8", "space_group": "R-3m", "property": "band gap", "method": {"name": "HSE06, without phonons or spin–orbit coupling", "program": "our DFT code", "known_error": "We have no test on such magnets, and in our tests on four magnetic dioxides of actinides HSE06 missed the measured gap by 0.3 eV on average."}, "notes": ["Whether the gap is direct is left open, since the calculated cell is nearly 4 copies of a smaller one, whose bands it folds together.", "Real 4f levels can lie within the gap, and absorb light below it.", "Spin–orbit coupling, which is left out, splits a partly filled f shell, and may change this gap markedly.", "The remaining notes are on the crystal's structure and ground state.", "Pr is calculated as trivalent, with its 4f electrons held in the core, so their moment and levels are left out. Its PAW file is pslibrary's, regenerated with an added f projector that was set by agreement with VASP.", "A partly filled 5f shell has several states in r²SCAN, and a calculation can end in one that is up to 0.1 eV per atom above the lowest, with another gap and another ranking of the magnetic orders.", "r²SCAN puts the filled 5f levels of plutonium too high and the empty ones too low, so the real gap may be much wider than r²SCAN's.", "The ground state's values with spin–orbit coupling are our DFT code's without it, plus the changes that VASP finds in r²SCAN, since our DFT code can't add it with our PAW files that hold 4f electrons in the core.", "r²SCAN can choose the wrong magnetic order, or give one to a crystal that really has none."], "caution": "The crystal's structure or ground state is in some doubt; see the notes after the results.", "structure": {"cell": {"a": 8.21, "c": 19.831}, "sites": [["Na", "3a", 0, 0, 0], ["Na", "9e", 0.5, 0, 0], ["Pr", "3b", 0, 0, 0.5], ["Pu", "9d", 0.5, 0, 0.5], ["S", "6c", 0, 0, 0.2435], ["S", "18h", 0.164, 0.836, 0.0889]], "relaxed_in": "r²SCAN", "starting_structure": "a calculated one from the Alexandria database"}, "values": {"band_gap_eV": 2.31, "gap_type": null, "least_direct_gap_eV": null, "band_gap_with_spin_orbit_eV": null}, "ground_state": {"method": "r²SCAN", "program": "our DFT code", "energy_above_hull_meV_per_atom": 0, "band_gap_eV": 0.82, "band_gap_with_spin_orbit_eV": 0.67, "magnetic_order_without_4f_moments": "ferromagnetic", "kind_of_order_is_decided_in_this_method": false}, "notes_on_the_results": {"notes": ["HSE06 with spin–orbit coupling isn't set up here for magnets. The change that the coupling makes in VASP's r²SCAN would leave a gap of 2.16 eV, but what it does to this partly filled shell there needn't hold in HSE06.", "The remaining notes are on the crystal's structure and ground state.", "The ground state's moments on plutonium are the spins alone, without the orbital moments that spin–orbit coupling brings. The real moments on plutonium, and their order, may be quite different, or they may vanish.", "The magnetic order is undecided, since the lowest states are too close to rank with confidence.", "The ground state's band edges weren't searched for again with spin–orbit coupling, so its gap with that may be too wide."]}, "run_times": {"this_property": ["Our DFT code, HSE06 single point with band energies, 2 runs (16 atoms, 3×3×3 k-mesh, bands at 7 k-points, spin-polarised): 6.5 to 6.6 min each on 16 vCPUs (Intel Xeon).", "Our DFT code, PBEsol+U single point, 2 runs (16 atoms, 9 k-points, spin-polarised): 6 to 43 s each on 4 vCPUs.", "Our DFT code, PBEsol+U search for the lowest filling of the orbitals (16 atoms, 9 k-points, spin-polarised, light settings): 2.1 min on 4 vCPUs (Intel Xeon).", "Together these used 3.7 vCPU-hours."]}}